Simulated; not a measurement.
{"formula": "C6H11NO2", "space_group": "P-1", "property": "band gap", "method": {"name": "HSE06, without phonons or spin–orbit coupling, but for the values that name the coupling", "program": "dft", "known_error": "In our tests on crystals of molecules or rare-gas atoms, HSE06's gap was 2 to 4.6 eV narrower than our G₀W₀'s and 3.8 narrower than one measured band gap, though 0.3 above one edge of absorption."}, "notes": ["HSE06's band edges were sought on its k-mesh, at points where the ground state's bands lie at or near their edges, and where its own levels pointed to a narrower gap. So a place that symmetry doesn't fix is usually taken from those bands, and is only rough.", "Coordinates of k are in the reciprocal axes of the conventional cell."], "values": {"band_gap_eV": 6.59, "gap_type": "indirect, but nearly direct", "valence_top_at": "zone-boundary point k = (0, 0, 0.5)", "conduction_bottom_at": "near k = (−0.42, 0.11, 0.03)", "least_direct_gap_eV": 6.6, "least_direct_gap_at": "zone-boundary point k = (0.5, 0, 0)", "band_gap_with_spin_orbit_eV": 6.59}, "structure": {"cell": {"a": 5.034, "b": 6.317, "c": 10.83, "alpha": 96.9, "beta": 102.04, "gamma": 114.11}, "sites": [["C", "2i", -0.027, 0.3009, 0.2633], ["C", "2i", 0.0593, 0.7992, 0.8777], ["C", "2i", 0.1194, 0.57, 0.2701], ["C", "2i", 0.1716, 0.2325, 0.3614], ["C", "2i", 0.2281, 0.375, 0.0925], ["C", "2i", 0.3551, 0.6104, 0.195], ["H", "2i", 0.0566, 0.3847, 0.7788], ["H", "2i", 0.0836, 0.9806, 0.8924], ["H", "2i", 0.1021, 0.6946, 0.4562], ["H", "2i", 0.1765, 0.3998, -0.0062], ["H", "2i", 0.2452, 0.7542, 0.7151], ["H", "2i", 0.2625, 0.8029, 0.9406], ["H", "2i", 0.3161, 0.9017, 0.389], ["H", "2i", 0.3939, 0.304, 0.1008], ["H", "2i", 0.3951, 0.7666, 0.1539], ["H", "2i", 0.4482, 0.7141, 0.4505], ["H", "2i", 0.43, 0.3554, 0.7371], ["O", "2i", 0.1886, 0.2913, 0.4799], ["O", "2i", 0.3092, 0.1244, 0.3209], ["N", "2i", 0.2567, 0.7277, 0.4019]], "relaxed_in": "r²SCAN+rVV10", "starting_structure": "a measured one from the Crystallography Open Database"}, "ground_state": {"method": "r²SCAN+rVV10", "program": "dft", "energy_above_hull_meV_per_atom": 87, "band_gap_eV": 5.32, "magnetic_order": "none"}, "notes_on_the_results": {"notes": ["Spin–orbit coupling doesn't change the gap in r²SCAN on this structure, and so is taken not to change HSE06's.", "The remaining notes are on the crystal's structure and ground state.", "Its volume ends 7% smaller than in the measured structure from which it began. The calculation leaves out thermal and zero-point expansion."]}, "run_times": {"this_property": ["HSE06 single point with band energies (40 atoms, 18 k-points, bands at 8 k-points): 17 s on 16 vCPUs (AMD EPYC).", "r²SCAN single point, 2 runs (40 atoms): 5 s (40 k-points) and 11 s (140 k-points) on 16 vCPUs (AMD EPYC).", "r²SCAN single point with band energies, 3 runs (40 atoms, 40 k-points): from 7 s (bands at 15 k-points) to 11 s (bands at 142 k-points) on 16 vCPUs (AMD EPYC), summing to 28 s.", "r²SCAN+SOC single point with band energies (40 atoms, 40 k-points, with a search for the band edges over many further k-points): 17 s on 16 vCPUs (AMD EPYC).", "Together these used 21 vCPU-minutes.", "Of these, the runs added for a study of the band edges with spin–orbit coupling (methods run: r²SCAN, r²SCAN+SOC) used 16 vCPU-minutes.", "A calculation may also rest on runs that weren't added for it."]}}